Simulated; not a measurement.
{"formula": "Sr2Au3InGe4", "space_group": "P-4m2", "property": "Bader charges", "method": {"name": "r²SCAN, with Bader's analysis of the density", "program": "our DFT code", "known_error": "In our tests on over 100 crystals, our DFT code's and VASP's mean charges of an element differed by 0.01 e in the median, and by about 0.3 e at most, in perchlorates, where our DFT code's match a calculation with all the electrons."}, "notes": ["Sites are numbered by element in the order of the structure's list, and are given only where an element's atoms differ by 0.05 e or more.", "A Bader charge is not an oxidation state: in a salt it's usually smaller, and in an alloy it also counts how the atoms share the space.", "Our own script averages the atoms' charges, and gives any maximum of the density on a bond between two like atoms of a non-metal or metalloid to those atoms.", "Electrons between the atoms, as in an electride, count as an atom's unless the density has a maximum there.", "The values leave out spin–orbit coupling."], "structure": {"cell": {"a": 4.461, "c": 11.123}, "sites": [["Sr", "2g", 0, 0.5, 0.2604], ["Au", "1a", 0, 0, 0], ["Au", "2g", 0, 0.5, 0.6274], ["In", "1b", 0.5, 0.5, 0], ["Ge", "1c", 0.5, 0.5, 0.5], ["Ge", "1d", 0, 0, 0.5], ["Ge", "2g", 0, 0.5, 0.8547]], "relaxed_in": "r²SCAN", "starting_structure": "a calculated one from the Alexandria database"}, "values": {"mean_charges_e": {"Sr": 1.44, "Au": -0.94, "In": 0.38, "Ge": -0.11}, "charges_of_unlike_sites_e": {"Au1": -0.8, "Au2": -1.0, "Ge1": 0.11, "Ge2": 0.12, "Ge3": -0.35}, "mean_basin_volumes_Å3": {"Sr": 19.1, "Au": 26.2, "In": 21.6, "Ge": 20.8}}, "ground_state": {"method": "r²SCAN", "program": "our DFT code", "energy_above_hull_meV_per_atom": 29, "magnetic_order": "none"}, "run_times": {"this_property": ["Our DFT code, r²SCAN single point with Bader charges (10 atoms, 384 k-points): 33 s on 4 vCPUs (AMD EPYC)."]}}